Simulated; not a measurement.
{"formula": "HfRhGe", "space_group": "P-62m", "property": "Bader charges", "method": {"name": "r²SCAN, with Bader's analysis of the density", "program": "our DFT code", "known_error": "In our tests on over 100 crystals, our DFT code's and VASP's mean charges of an element differed by 0.01 e in the median, and by about 0.3 e at most, in perchlorates, where our DFT code's match a calculation with all the electrons."}, "notes": ["Sites are numbered by element in the order of the structure's list, and are given only where an element's atoms differ by 0.05 e or more.", "A Bader charge is not an oxidation state: in a salt it's usually smaller, and in an alloy it also counts how the atoms share the space.", "Our own script averages the atoms' charges, and gives any maximum of the density on a bond between two like atoms of a non-metal or metalloid to those atoms.", "Electrons between the atoms, as in an electride, count as an atom's unless the density has a maximum there.", "The values leave out spin–orbit coupling.", "The remaining notes are on the crystal's structure and ground state.", "A real form can lie above another if it is made at high pressure or temperature. DFT can also misrank two forms, as r²SCAN puts rutile above anatase, and hcp Co above bcc."], "caution": "The crystal's structure or ground state is in some doubt; see the notes after the results.", "values": {"mean_charges_e": {"Hf": 1.67, "Rh": -0.94, "Ge": -0.73}, "charges_of_unlike_sites_e": {"Ge1": -0.25, "Ge2": -0.98}, "mean_basin_volumes_Å3": {"Hf": 13.6, "Rh": 18.5, "Ge": 16.8}}, "structure": {"cell": {"a": 6.569, "c": 3.925}, "sites": [["Hf", "3f", 0.4261, 0, 0], ["Rh", "3g", 0.7522, 0, 0.5], ["Ge", "1a", 0, 0, 0], ["Ge", "2d", "1/3", "2/3", 0.5]], "relaxed_in": "r²SCAN", "starting_structure": "a calculated one from the Materials Project"}, "ground_state": {"method": "r²SCAN", "program": "our DFT code", "energy_above_hull_meV_per_atom": 9, "magnetic_order": "none"}, "notes_on_the_results": {"notes": ["The remaining notes are on the crystal's structure and ground state.", "The crystal lies 9 meV per atom above another structure of this formula, one from the Materials Project in space group Pnma."]}, "run_times": {"this_property": ["Our DFT code, r²SCAN single point with Bader charges (9 atoms, 832 k-points): 41 s on 4 vCPUs (AMD EPYC)."]}}